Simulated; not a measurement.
{"subject": "Diffusion of one Co adatom on Mo(110) with Ti in a quarter of its top layer", "series": ["Adatoms on Mo(110) with Ti in a quarter of its top layer, in which the adatom changes", "Co adatoms on Mo(110), with a solute in a quarter of its top layer, in which the solute changes"], "substrate": "The cell has Mo₆₀Ti₄ and one adatom, in 10.89 × 10.89 Å at 109°, and is 22.2 Å high. It was cut from the bcc crystal (a = 3.143 Å in r²SCAN+rVV10), with close-packed rows along x, and its lowest 32 atoms are held. The added element's arrangement is a chosen model, p(2×2), and wasn't compared with others, such as mixed, clustered or misfitted ones. The clean slab was relaxed in each semilocal method, also from one random shake, which found nothing lower by over 0.02 eV. No other reconstruction was tried, whatever the real face does.", "method": {"r²SCAN+rVV10": "Plane-wave PAW in the DFT code, with a cutoff of 510 eV (the middle of a smooth one), 3 × 3 k-points centred on Γ, Gaussian smearing of 0.15 eV extrapolated to zero, and a dipole correction. Spin is collinear, with a free moment. Each site and saddle is converged to 0.03 eV/Å on DFT's own forces, and each saddle's DFT curvature along its path is negative or nearly zero, unless a doubt says otherwise. Forces had an SCF tolerance of 1e-6 eV an atom, which is looser than the default. Each energy had the default, and the program's search for lower electronic states.", "PBEsol": "Converged in the same way at its own lattice constant (-0.4%), with a cutoff of 420 eV. Its points began at r²SCAN+rVV10's, and it had no search of its own for other sites or paths.", "RPBE": "Converged in the same way at its own lattice constant (+1.0%), with a cutoff of 420 eV. Its points began at r²SCAN+rVV10's, and it had no search of its own for other sites or paths.", "search": "The learned potential PET-OMat-S v1.0.0, corrected to this case's 20 r²SCAN+rVV10 points, proposed the structures. From 14 unlike places it found 2 sites and traced 4 paths between sites, and 5 exchanges with one surface atom, of which DFT followed the lowest if it came within about 0.6 eV of the hops. Every energy here is DFT's, but which sites a saddle joins, and the stability of each point in other directions, rest on that corrected potential. An exchange that DFT didn't follow can still end far below the adatom's lowest site.", "left_out": "The energies have no zero-point or thermal part, and no spin–orbit coupling. The cell is neutral, and the surface has no defects but those named."}, "known_errors": ["No measurement on a strained, capped, alloyed or partly covered metal was compared. Against 87 measured barriers on flat faces, mostly of metals, r²SCAN+rVV10's median error is 26% (0.08 eV), more often too high than too low, which misses our mark of 20%. Between cases that share an adatom or a substrate and differ by over 0.1 eV, it has the right order in 169 of 186 pairs, with a mean error of 47% of the mean difference. The measurements have errors too, and those of different laboratories sometimes differ severalfold. On the 67 that all three have, the median errors are 25% in r²SCAN+rVV10, 26% in PBEsol and 19% in RPBE.", "Against 26 measured adsorption energies of metal atoms, nearly all on metals, r²SCAN+rVV10's median error is 26% (0.53 eV; always guessing the measured median gives 15%), and it binds too strongly in 21. That misses our mark of 10%.", "A harder search from other starts, begun on another potential, was made for 24 random cases of this sort. It changed none of 31 barriers by over 0.03 eV, and 2 more had a value in only one of the searches. Rearranged structures are only met by chance, and it met one over 0.1 eV below the usual search's lowest in 1 of those cases. In one its lowest site was 1.6 eV (20%) higher.", "In 15 random cases on flat metals, two more layers with a finer k-mesh and more vacuum changed barriers by a mean of 0.01 eV (2% of their mean size) and at most 0.03 eV, and adsorption energies by a mean of 0.04 eV (1% or less of their mean size) and at most 0.14 eV. In 1 case the larger cell gave no barrier. In one more the two cells' lowest sites were unlike structures, 2.8 eV apart.", "In 11 random cases on flat metals, a wider cell changed barriers by a mean of 0.01 eV (3% of their mean size) and at most 0.07 eV, and adsorption energies by a mean of 0.04 eV (1% of their mean size) and at most 0.11 eV. In one more the two cells' lowest sites were unlike structures, 1.1 eV apart."], "meanings": "An adsorption energy is from the clean slab and the free atom, and is negative where the atom binds. A barrier for hopping is the highest saddle on the lowest route that was found from the adatom's lowest site to a copy of it, less that site's energy. A structure counts as rearranged, and not as a site, if an atom of the slab has left its place, or if the adatom lies over 2 Å below where it would touch the slab from above (by covalent radii).", "energies_eV": {"barrier for hopping, in the easiest direction": {"r²SCAN+rVV10": 0.587, "PBEsol": 0.693, "RPBE": 0.633}, "adsorption energy": {"r²SCAN+rVV10": -4.307, "PBEsol": -5.225, "RPBE": -3.986}}, "agreement_between_methods": ["The barrier for hopping spans 0.106 eV among these 3 methods, or 17% of their mean size.", "The adsorption energy spans 1.239 eV among these 3 methods, or 27% of their mean size.", "They agree on the sign of each energy that more than one of them gives."], "rates_per_second": {"about": "At 25, 100, 250 and 400 °C, for crossing one copy of that saddle from the site that its barrier counts from, by transition-state theory with no tunnelling or recrossing. Every method takes r²SCAN+rVV10's prefactors, which treat the adatom alone, on a held slab, as a quantum harmonic oscillator. The prefactors haven't been checked against measurements, and an error of 0.1 eV in a barrier changes a rate 49-fold at 25 °C and 5.6-fold at 400 °C.", "hopping, in the easiest direction": {"prefactor": "2.6e12, 2.6e12, 2.6e12, 2.6e12 (from vibrations of 2.1, 4.0 and 5.5 THz at the site, and 3.3 and 5.2 THz across the saddle)", "r²SCAN+rVV10": "3.2e2, 3.1e4, 5.8e6, 1.1e8", "PBEsol": "5.1e0, 1.1e3, 5.5e5, 1.7e7", "RPBE": "5.3e1, 7.4e3, 2.1e6, 4.8e7", "fastest_over_slowest": "62, 27, 10, 6.2"}}, "routes_in_r²SCAN+rVV10": {"barrier for hopping, in the easiest direction": "Routes of this height span the whole plane. On the corrected potential one of them has 2 moves, of 2.5 and 3.0 Å, and advances by (-1.8, 5.1) Å."}, "sites_and_saddles_in_r²SCAN+rVV10": {"lowest site": {"place": "0.3 Å from a long bridge (the lattice's own site)", "nearest_neighbours_A": "2 Mo at 2.42, 1 Mo at 2.61", "height_over_the_clean_slab's_outermost_atom_A": 1.72, "most_displaced_atom_of_the_slab": "Ti, by 0.08 Å", "adatom's_Bader_charge_e": -0.34, "adatom's_Hirshfeld_moment_muB": 1.98, "cell's_moment_muB": 2.15, "change_in_the_work_function_eV": -0.19, "atoms_around_the_adatom_A": "Co 0.00 0.00 0.00; Mo -0.65 -1.50 -1.79; Mo 1.20 1.11 -1.79; Mo -1.57 1.11 -1.75; Ti 2.04 -1.44 -1.65; Mo 0.28 -0.20 -3.91; Ti -3.37 -1.46 -1.70; Ti 0.25 3.66 -1.70"}, "saddle of the hop": {"energy_over_the_lowest_site_eV": 0.587, "place": "a short bridge", "nearest_neighbours_A": "1 Mo at 2.37, 1 Ti at 2.42", "height_over_the_clean_slab's_outermost_atom_A": 1.86, "most_displaced_atom_of_the_slab": "Ti, by 0.08 Å", "adatom's_Bader_charge_e": -0.3, "adatom's_Hirshfeld_moment_muB": 1.99, "cell's_moment_muB": 2.0, "change_in_the_work_function_eV": -0.22, "adatom's_rough_share_of_the_motion_along_the_path": 0.97, "atoms_around_the_adatom_A": "Co 0.00 0.00 0.00; Mo 1.33 0.02 -1.96; Ti -1.47 0.02 -1.92; Mo -0.50 -2.49 -1.89; Mo 0.39 2.55 -1.89; Mo 2.23 -2.53 -1.92; Mo -2.34 2.59 -1.92"}, "other site 1": {"energy_over_the_lowest_site_eV": 0.149, "place": "a long bridge (the lattice's own site)", "nearest_neighbours_A": "1 Mo at 2.38, 1 Ti at 2.39, 2 Mo at 2.78", "height_over_the_clean_slab's_outermost_atom_A": 1.7, "most_displaced_atom_of_the_slab": "Mo, by 0.08 Å", "adatom's_Bader_charge_e": -0.4, "adatom's_Hirshfeld_moment_muB": 1.88, "cell's_moment_muB": 1.97, "change_in_the_work_function_eV": -0.19, "atoms_around_the_adatom_A": "Co 0.00 0.00 0.00; Mo -0.91 -1.28 -1.79; Ti 0.95 1.35 -1.74; Mo 1.82 -1.21 -1.71; Mo -1.75 1.31 -1.71; Mo 0.02 0.03 -3.94"}}, "clean_surface": {"work_function_eV": {"r²SCAN+rVV10": 4.68, "PBEsol": 4.63, "RPBE": 4.35}, "top_layer's_d_band_centre_from_the_Fermi_level_eV": {"r²SCAN+rVV10": {"Mo": -0.05, "Ti": 1.22}}}, "free_atom": {"moment_muB": {"r²SCAN+rVV10": 3.0, "PBEsol": 3.0, "RPBE": 3.0}}, "notes_on_the_results": {"doubts": ["The methods give the adatom unlike spins at its lowest site, with 2.0 μB in r²SCAN+rVV10, 0.8 μB in PBEsol and 1.4 μB in RPBE."]}, "run_times": ["r²SCAN+rVV10 relaxation of a bulk metal in the DFT code (1 atoms): 9 s on 8 vCPUs (AMD EPYC).", "r²SCAN+rVV10 relaxation of a clean slab (64 atoms): 448 s on 16 vCPUs (AMD EPYC).", "search for sites and paths on the learned potential PET-OMat-S v1.0.0 (65 atoms): 358 s on 8 vCPUs (AMD EPYC).", "r²SCAN+rVV10 single points that steer the search in the DFT code, 6 runs (65 atoms): 14 to 31 s each on one H100.", "search for sites and paths on the learned potential PET-OMat-S v1.0.0, corrected to the DFT points so far, 3 runs (65 atoms): 109 to 390 s each on 8 vCPUs (AMD EPYC, Intel Xeon).", "r²SCAN+rVV10 points that settle a minimum, and its search for lower states, in the DFT code, 2 runs (65 atoms): 45 to 84 s each on one H100.", "r²SCAN+rVV10 points that settle a saddle, and its search for lower states, in the DFT code (65 atoms): 72 s on one H100.", "r²SCAN+rVV10 single point of a clean slab, with the search for lower states, in the DFT code (64 atoms): 31 s on one H100.", "r²SCAN+rVV10 states of a free atom in the DFT code (1 atoms): 152 s on 8 vCPUs (AMD EPYC).", "r²SCAN+rVV10 single points for the adatom's vibrations in the DFT code, 2 runs (65 atoms): 45 to 51 s each on one H100.", "PBEsol relaxation of a bulk metal in the DFT code (1 atoms): 7 s on 8 vCPUs (AMD EPYC).", "PBEsol relaxation of a clean slab, 2 runs (64 atoms): 37 to 326 s each on 16 vCPUs (AMD EPYC).", "PBEsol single point of a clean slab, with the search for lower states, in the DFT code (64 atoms): 354 s on 16 vCPUs (AMD EPYC).", "PBEsol states of a free atom in the DFT code (1 atoms): 26 s on 8 vCPUs (AMD EPYC).", "PBEsol points that settle a minimum, and its search for lower states, in the DFT code, 2 runs (65 atoms): 36 to 37 s each on one H100.", "PBEsol points that settle a saddle, and its search for lower states, in the DFT code (65 atoms): 42 s on one H100.", "RPBE relaxation of a bulk metal in the DFT code (1 atoms): 7 s on 8 vCPUs (AMD EPYC).", "RPBE relaxation of a clean slab, 2 runs (64 atoms): 28 to 434 s each on 16 vCPUs (AMD EPYC).", "RPBE single point of a clean slab, with the search for lower states, in the DFT code (64 atoms): 359 s on 16 vCPUs (AMD EPYC).", "RPBE states of a free atom in the DFT code (1 atoms): 30 s on 8 vCPUs (AMD EPYC).", "RPBE points that settle a minimum, and its search for lower states, in the DFT code, 2 runs (65 atoms): 31 to 40 s each on one H100.", "RPBE points that settle a saddle, and its search for lower states, in the DFT code (65 atoms): 46 s on one H100."]}